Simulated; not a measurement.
{"film": "amorphous In–Ga–Zn oxide (In:Ga:Zn = 1:1:2)", "defect": "one Cl in place of an O", "method": "Plane-wave PAW DFT in our DFT code, at the one k-point (¼, ¼, ¼) and at the film's own fixed lattice. r²SCAN found the structures, with the middle of a smooth cutoff at 330 eV in the searches and then at 540 eV. HSE06, DD-PBE0 and HISS are single points at those structures, at 510 eV. DD-PBE0 has 1/ε∞ = 0.28 of exact exchange, by the film's calculated ε∞, and HISS is a double range-separated hybrid. An even number of electrons was relaxed without spin, and then tested for a lower magnetic state in r²SCAN, but not in the hybrids. \"HSE06, relaxed\" is no single point, but has each structure converged again in HSE06. At each charge DFT relaxed starting structures about the site. Where a first round of those gave a form of the wanted sort, with an even number of electrons, a learned potential proposed more. The lowest form of that sort was taken, which needn't be the lowest in the cell. Where hops were searched, it then settled, step by step, into any lower minimum that it reaches with its charge kept, either over less than 0.2 eV or, if that minimum is no hop away, by a way no higher than its lowest hop. The film wasn't annealed about it. At +1 it's the ion Cl⁻ at the chosen O's site, or within 2.5 Å of it. At −1, r²SCAN searched for a form that traps two further electrons on metals, of which one lies within 4.2 Å of that site or of the ion. Where there is none, or the level (+1/−1) lies over the conduction edge, it's a shallow donor as far as this search shows, and any such trap is at most metastable. Its starts had the ion at or beside its site, so that form and level are for an ion that has had no time to diffuse away. Parting into a neutral vacancy and a distant ion is often lower, and is estimated apart, where both were calculated. That adds the vacancy's formation energy to that of the added ion that is its cell's lowest in r²SCAN, with no interaction or barrier. Charge 0 wasn't searched, since all three traps of one electron that we tested gave it to the band in a larger cell. A formation energy has the Fermi level at the same method's conduction edge, counts Cl from ½Cl₂ and O from ½O₂ at rest, and has Kumagai and Oba's correction for a charge's images. A level (q/q′) is the Fermi level at which those charges' lowest forms tie. Unless they say otherwise, levels are counted from the same method's conduction edge in the perfect cell, with its atoms at rest, so a positive one is in the band. The valence edge is that cell's highest filled level, and a level under it means that the holes would rather be in the band. Two charges' forms may lie at different places, and what is calculated from both then includes the energy of that move. A site that has no such form, as one that traps nothing, has no value. Two sites that lead to one form count once. Each quantity is over the sites that have it in all the methods shown, if there are at least four, and a method that lacks over a fifth of its sites isn't shown. Any groups are by the metals about the defect's anion, or for a level or a filling about the O that was taken out.", "film's_making": "The film is modelled by 8 cubic, periodic and stoichiometric cells of 162 atoms, with no surface and no hydrogen of their own. A learned potential cooled each from a melt, at 30 K/ps from 1,900 to 700 K, at no pressure. Most compositions were cooled more slowly, but those like this one then tend to crystallise. r²SCAN relaxed the cells to zero pressure, though a cube keeps a shear stress of about 1 GPa, and aged them: it put a vacancy (neutral, and +2) or a proton at each O, or a hydride beside each metal atom, relaxed, undid that and relaxed again, and kept any form that was over 0.04 eV lower with no O–O or metal–metal bond. A wider search can still find lower ones. A sputtered or ALD film isn't made so, and its structure may differ.", "known_errors": {"levels": "At 30 sites of ten such defects in three compositions, r²SCAN's search was repeated with up to twice the starts and other random shakes. Of their 55 forms, 51 kept their energy within 0.05 eV. The other four differed by 0.3 to 0.5 eV (20 to 35% of r²SCAN's mean gap), two each way, so a search can miss a lower form. The two that fell were among the five traps beside F or Cl, so the level (+1/−1) may well be too high, there by 0.15 eV. In cells four times as large, relaxed again in r²SCAN at the lower cutoff and with no new search, 55 formation energies moved by 0.13 eV, and 39 levels by 0.12 (root mean squares; both about 9% of that gap). Those of charged added O, of two holes and of two trapped electrons moved by up to 0.5. At the same structures, 16 r²SCAN levels differed in VASP by 0.04 eV, and 47 formation energies by 0.08 (root mean squares; 3 and 6% of that gap). At 15 sites this defect's formation energy at +1 was higher there, by 0.13 eV (9%) on average, for a reason that we haven't traced. From each method's conduction edge, 27 two-electron levels of added O, and of N, F or Cl in an O's place, lay on average 0.60 eV higher in r²SCAN than in the RPA with G₀W₀'s edge, and 0.42 higher in HSE06 (20 and 14% of G₀W₀'s gap). DD-PBE0's and HISS's differed from the RPA's by 2 and 4% of it (root mean squares)."}, "lab_check": {"levels": "No energy or level of this defect in an amorphous film was compared with a measurement, so those and their trends with composition are unchecked. In crystals, the enthalpies of making ZnCl₂, GaCl₃ and InCl₃ from their metals' oxides and Cl₂, with O₂ given off, were compared with measured ones, at 298 K and with r²SCAN's harmonic modes. HSE06's were 0.06 eV off for each Cl (a root mean square; 25% of these small enthalpies), within our bar of 0.2 eV, r²SCAN's 28%, DD-PBE0's 24% and HISS's 9%. HSE06's changes between metals were off by 12% of the measured changes, within our bar of 50%. None has dispersion, which would lower these open crystals, so errors may cancel there. HSE06's gap of amorphous InGaZnO₄ is 21% under measured ones, and DD-PBE0's and HISS's are 8 to 9% over."}, "density_g/cm³": 5.67, "sites": "8 in 8 cells, each an O that was chosen at random, apart from its cell's others", "of_which_are_in_a_lower_form_of_their_cell,_to_which_the_defect_led,_and_needn't_be_typical": 1, "of_which_had_their_hops_searched,_and_so_could_settle_lower": 8, "mean_gap_eV": {"r²SCAN": 1.35, "HSE06": 2.49, "DD-PBE0": 3.47, "HISS": 3.39, "HSE06, relaxed": 2.54}, "sites_with_a_form_from_r²SCAN's_search,_by_charge": {"+1": 8, "−1": 8}, "sites_with_both_even_charges,_by_the_stablest_at_the_conduction_edge": {"r²SCAN": {"+1": 8}, "HSE06": {"+1": 8}, "DD-PBE0": {"+1": 6, "−1": 2}, "HISS": {"+1": 7, "−1": 1}, "HSE06, relaxed": {"+1": 8}}, "the level (+1/−1) from the conduction edge, in eV": {"sites": 8, "mean": {"r²SCAN": 1.01, "HSE06": 0.82, "HISS": 0.57, "HSE06, relaxed": 0.78}, "standard_deviation": {"r²SCAN": 0.43, "HSE06": 0.49, "DD-PBE0": 0.5, "HISS": 0.55, "HSE06, relaxed": 0.48}, "least": {"HSE06": 0.1, "HSE06, relaxed": 0.06}, "most": {"r²SCAN": 1.53, "HSE06": 1.43, "DD-PBE0": 1.06, "HISS": 1.29, "HSE06, relaxed": 1.36}, "note": "At 7 of the 8 the trap is shallow in r²SCAN, and a larger cell may not hold it."}, "the formation energy at charge +1, in eV": {"sites": 8, "mean": {"r²SCAN": 1.03, "HSE06": 1.4, "DD-PBE0": 1.81, "HISS": 1.89, "HSE06, relaxed": 1.43}, "standard_deviation": {"HSE06": 0.43, "DD-PBE0": 0.43, "HISS": 0.47}, "least": {"r²SCAN": 0.2, "HSE06": 0.47, "DD-PBE0": 0.86, "HISS": 0.87, "HSE06, relaxed": 0.51}, "most": {"r²SCAN": 1.45, "HSE06": 1.81, "DD-PBE0": 2.22, "HISS": 2.31, "HSE06, relaxed": 1.89}}, "the formation energy at charge −1, in eV": {"sites": 8, "mean": {"r²SCAN": 3.05, "HSE06": 3.03, "DD-PBE0": 2.65, "HISS": 3.02, "HSE06, relaxed": 2.99}, "standard_deviation": {"r²SCAN": 1.11, "HSE06": 1.23, "DD-PBE0": 1.26, "HISS": 1.39, "HSE06, relaxed": 1.21}, "least": {"r²SCAN": 1.83, "HSE06": 1.62, "DD-PBE0": 1.19, "HISS": 1.4, "HSE06, relaxed": 1.58}, "most": {"r²SCAN": 4.51, "HSE06": 4.67, "DD-PBE0": 4.33, "HISS": 4.88, "HSE06, relaxed": 4.61}, "note": "At 7 of the 8 the trap is shallow in r²SCAN, and a larger cell may not hold it."}, "the Fermi level at which the ion at charge +1 would take two electrons and part into a neutral vacancy and a distant ion, from the conduction edge, in eV": {"sites": 5, "mean": {"HSE06": 0.37, "DD-PBE0": -0.04, "HISS": 0.07, "HSE06, relaxed": 0.34}, "least": {"HSE06": -0.02, "HSE06, relaxed": -0.05}, "most": {"r²SCAN": 0.81, "HSE06": 0.62, "HISS": 0.5, "HSE06, relaxed": 0.58}, "note": "Those that have it needn't be typical."}, "the energy of filling the same site's vacancy from ½Cl₂, from charge 0 to +1, with electrons at the conduction edge, in eV": {"sites": 5, "mean": {"r²SCAN": -2.33, "HSE06": -1.77, "DD-PBE0": -1.43, "HISS": -1.73, "HSE06, relaxed": -1.73}, "standard_deviation": {"HISS": 0.4, "HSE06, relaxed": 0.3}, "least": {"r²SCAN": -2.68, "HSE06": -2.22, "DD-PBE0": -1.91, "HISS": -2.37, "HSE06, relaxed": -2.17}, "note": "Those that have it needn't be typical."}, "the energy of filling the same site's vacancy from ½Cl₂, from charge +2 to +1, with electrons at the conduction edge, in eV": {"sites": 6, "mean": {"r²SCAN": -2.6, "HSE06": -2.56, "DD-PBE0": -3.05, "HISS": -3.21, "HSE06, relaxed": -2.58}, "least": {"r²SCAN": -3.45, "HSE06": -3.55, "DD-PBE0": -4.09, "HISS": -4.42, "HSE06, relaxed": -3.56}, "note": "Those that have it needn't be typical."}}